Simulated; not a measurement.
{"formula": "NaCoPaO4", "space_group": "Imma", "property": "Bader charges", "method": {"name": "r²SCAN+U (U = 2.3 eV on Co), with Bader's analysis of the density", "program": "our DFT code", "known_error": "In our tests on over 100 crystals, our DFT code's and VASP's mean charges of an element differed by 0.01 e in the median, and by about 0.3 e at most, in perchlorates, where our DFT code's match a calculation with all the electrons."}, "notes": ["A Bader charge is not an oxidation state: in a salt it's usually smaller, and in an alloy it also counts how the atoms share the space.", "Our own script averages the atoms' charges, and gives any maximum of the density on a bond between two like atoms of a non-metal or metalloid to those atoms.", "The values leave out spin–orbit coupling.", "The remaining notes are on the crystal's structure and ground state.", "Few compounds of Pa have been made, so a missing competing phase is likelier than usual.", "In our tests on oxides, the gap in r²SCAN with a U missed measured ones by 0.5 eV on average, and was about as often too wide as too narrow.", "With spin–orbit coupling a gap in r²SCAN+U is usually too narrow, so it needn't be nearer the real one than the gap without.", "r²SCAN+U can choose the wrong magnetic order, or give one to a crystal that really has none."], "values": {"mean_charges_e": {"Na": 0.88, "Co": 1.38, "Pa": 2.89, "O": -1.28}, "mean_basin_volumes_Å3": {"Na": 9.0, "Co": 9.9, "Pa": 16.3, "O": 15.9}}, "structure": {"cell": {"a": 6.317, "b": 7.135, "c": 8.78}, "sites": [["Na", "4e", 0, 0.25, 0.6424], ["Co", "4c", 0.25, 0.25, 0.25], ["Pa", "4a", 0, 0, 0], ["O", "8h", 0, 0.0465, 0.2373], ["O", "8i", 0.2108, 0.25, 0.999]], "relaxed_in": "r²SCAN+U (U = 2.3 eV on Co)", "starting_structure": "a calculated one from the Alexandria database"}, "ground_state": {"method": "r²SCAN+U", "program": "our DFT code", "energy_above_hull_meV_per_atom": 95, "magnetic_order": "antiferromagnetic"}, "run_times": {"this_property": ["Our DFT code, r²SCAN+U single point with Bader charges (28 atoms, 96 k-points, spin-polarised): 60 s on 16 vCPUs (Intel Xeon)."]}}